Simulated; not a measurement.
{"formula": "Ba2MnWO6", "space_group": "Fm-3m", "property": "relaxed structure and formation energy", "method": {"name": "r²SCAN+U (U = 1.7 eV on Mn and 3 eV on W)", "program": "dft", "known_error": "On oxides and halides with a U in our tests, it missed measured formation enthalpies by 0.03 eV per atom and volumes by 1% on average. Its competing phases and elements may have used one too. Put on one zero, their energies agreed within 0.13 meV per atom in nine of ten, but about one magnetic run in fifty ended in another state."}, "notes": ["A learned potential took the relaxation's first steps, and DFT finished it. No distortion of lower symmetry was looked for, except any that an order of spins or orbitals brings, so the crystal may be unstable against one.", "The values with spin–orbit coupling rest on a further run, with no atom moved and the spins started along c. All the others leave it out.", "The hull is built from a list of measured and predicted phases of these elements, in the same method. Most of those were relaxed by a learned potential and then loosely by DFT, which in a few left the potential's cell as it was.", "The energies of the metals with a U, and of O₂, F₂ and Cl₂, each have a shift that is fitted to measured formation enthalpies.", "The formation energy is relative to bcc Ba, Mn's fitted energy, W's fitted energy and O₂'s fitted energy.", "Our list of phases has no other structure of this formula, so none was compared.", "Its gap is called direct or indirect in the zone of the magnetic cell, which is twice as large as the crystal's primitive cell and folds its bands.", "The formation energy isn't corrected for spin–orbit coupling.", "In our tests on oxides of divalent Mn or Ni, the gap in r²SCAN with a U was mostly too narrow, by up to 1.8 eV.", "r²SCAN+U can choose the wrong magnetic order, or give one to a crystal that really has none."], "structure": {"cell": {"a": 8.223}, "sites": [["Ba", "8c", 0.25, 0.25, 0.25], ["Mn", "4a", 0, 0, 0], ["W", "4b", 0.5, 0.5, 0.5], ["O", "24e", 0.2656, 0, 0]], "relaxed_in": "r²SCAN+U (U = 1.7 eV on Mn and 3 eV on W)", "before_relaxation": {"source": "a calculated one from the Materials Project", "space_group": "Fm-3m", "cell": {"a": 8.345}, "sites": [["Ba", "8c", 0.25, 0.25, 0.25], ["Mn", "4a", 0, 0, 0], ["W", "4b", 0.5, 0.5, 0.5], ["O", "24e", 0.2648, 0, 0]]}}, "values": {"formation_energy_eV_per_atom": -2.793, "energy_above_hull_meV_per_atom": 0, "band_gap_eV": 2.43, "gap_is_direct": true, "least_direct_gap_eV": 2.43, "density_g_per_cm3": 7.28, "volume_Å3_per_atom": 13.9, "magnetic_order": "antiferromagnetic", "kind_of_order_is_decided_in_this_method": true, "net_moment_μB_per_formula_unit": 0.0, "band_gap_with_spin_orbit_eV": 2.4, "dimensions_of_bonding": 3, "is_polar": false, "nearest_neighbours_Å": {"W–O": 1.93, "Mn–O": 2.18, "Ba–O": 2.91}, "neighbours": {"Ba": "12 O at 2.91 Å [BaO₁₂ cuboctahedron]", "Mn": "6 O at 2.18 Å [MnO₆ octahedron]", "W": "6 O at 1.93 Å [WO₆ octahedron]", "O": "1 W at 1.93 Å, 1 Mn at 2.18 Å (W–O–Mn 180°) and 4 Ba at 2.91 Å"}, "shortest_distances_of_other_pairs_Å": {"Ba–Mn": 3.56, "Ba–W": 3.56}, "lowest_mixture_of_other_formulas": [{"formula": "Ba2WO5", "space_group": "Pnma", "share_of_atoms": 0.8, "formation_energy_eV_per_atom": -2.924, "structure_is_from": "the Materials Project"}, {"formula": "MnO", "space_group": "Fm-3m", "share_of_atoms": 0.2, "formation_energy_eV_per_atom": -1.97, "structure_is_from": "the Materials Project"}], "energy_above_that_mixture_meV_per_atom": -59}, "measured": ["Measured at an unlisted temperature: a = 8.193 Å (Khattak et al., Journal of Solid State Chemistry 17, 323, 1976; COD 1528638). The relaxed volume is 1.1% larger. Only the cell is compared, since that entry's coordinates are uncertain.", "The measured magnetic order is antiferromagnetic, in a type II pattern, k = (1/2, 1/2, 1/2), at 2 K, by neutron diffraction, on a powder (Mutch et al., arXiv:1910.03963, 2019).", "The measured ordered moment of its Mn atoms is 4.5 ± 0.1 μB, at 2 K, by neutron diffraction, on a powder (Mutch et al., arXiv:1910.03963, 2019).", "The measured Néel temperature is 8 ± 1 K, by magnetic susceptibility, on a powder (Mutch et al., arXiv:1910.03963, 2019).", "The measured Weiss temperature is −63 K, from the magnetic susceptibility, on a powder (Mutch et al., arXiv:1910.03963, 2019).", "The measured highest zone-centre phonon that isn't an LO mode is 810 cm⁻¹ (quoted by Andrews et al., Dalton Transactions, 2015).", "A real order can be non-collinear, or repeat over a longer distance than any of the few arrangements that are calculated.", "An ordered moment that is measured by neutrons includes the orbital part, and in an antiferromagnet is lowered by zero-point fluctuations of the spins, while a calculated one is the spin within a sphere."], "notes_on_the_results": {"notes": ["Through its 12 O, Ba shares faces with 6 Ba, 4 Mn and 4 W, and corners with 12 Ba. Through its 6 O, Mn shares faces with 8 Ba, and corners with 6 W. Through its 6 O, W shares faces with 8 Ba, and corners with 6 Mn.", "The relaxed crystal is itself among the listed phases, and the Materials Project or the COD lists a sample in its space group.", "Occupations of the d shells' natural orbitals, out of 1 for each spin, with U = 1.7 eV on Mn and 3 eV on W: Mn, majority 0.99 × 5 and minority 0.09 × 2, 0.03 × 3; W, 0.40 × 2, 0.35 × 3 in both spins."]}, "run_times": {"relaxation_and_ground_state": ["r²SCAN+U single point, 6 runs (spin-polarised): from 5 s (10 atoms, 4×4×4 k-mesh, light settings) to 17 s (10 atoms, 8×8×8 k-mesh) on 4 vCPUs, summing to 63 s.", "r²SCAN+U single point (20 atoms, 256 k-points, spin-polarised): 3 s on one H100 GPU.", "r²SCAN+U relaxation (10 atoms, 4×4×4 k-mesh, spin-polarised, 5 steps): 23 s on 4 vCPUs (Intel Xeon Platinum 8259CL).", "r²SCAN+U single point with band energies (20 atoms, 256 k-points, bands at 39 k-points, spin-polarised): 18 s on 16 vCPUs (AMD EPYC).", "r²SCAN+U single point with band energies, 2 runs (20 atoms, spin-polarised): 15 s (25 k-points, bands at 8 k-points) and 31 s (256 k-points, bands at 18 k-points) on 4 vCPUs (AMD EPYC).", "r²SCAN+U+SOC single point with band energies (20 atoms, 25 k-points, bands at 8 k-points): 5.0 min on 4 vCPUs (Intel Xeon Platinum 8259CL).", "Together these used 34 vCPU-minutes and 3 s of an H100."]}}